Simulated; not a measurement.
{"material": "amorphous SiO₂/largely crystalline HfO₂ with an oxide layer of 75% Gd and 25% In", "family": "dipole layers between amorphous silica and largely crystalline hafnia", "design": {"dopant": "Gd", "codopant": "In", "share": 25}, "added_cations_1e14_per_cm2": {"Gd": 5.44, "In": 1.81}, "method": "Learned potentials made this structure. NEP89 quenched the two films, and PET-MAD relaxed them, and then, with every mass set to 25 u, melted the middle of the stack at 5000 K, held it at 3200 K for 4.5 ps, cooled it to 1400 K in 9 ps and then to 100 K, and relaxed it. r²SCAN in VASP at 420 eV (PAW, Γ point, dipole correction) then relaxed it for up to 12 steps, towards 0.12 eV/Å. Atoms tagged 0 stayed where the potentials put them, and those tagged 2 moved as one body. A threshold shift is the vacuum step of a blank, which is the same stack with a layer of HfO₂, less this stack's. The learned potential is poor for open 4f shells, so it melted Y in place of Gd, and only the DFT relaxation tells the two apart. There Gd is trivalent, with its 4f electrons held in the core, so their levels are left out of the gap. Our DFT code has no PAW file of Eu, Gd or Yb with 4f in the core, so VASP calculated these cells. The undoped ones are our DFT code's.", "check_against_measurements": "This method missed its check: for six elements, differences between mean shifts were 0.32 V off, where 0.25 was allowed and predicting no change gives 0.44. That supports a large change's direction, and not its size. The other quantities are unchecked. Measured with Gd alone, in other stacks: about −0.35 V from a cap of unknown dose, though +0.11 V without the gate's silicon overlayer (Caraveo-Frescas et al., Applied Physics Letters, 2012). No measured shift was compared for In.", "limits": "There is no silicon channel, gate metal or fixed charge, and the layer was put at the interface by hand. The potentials have no explicit long-range electrostatics. PET-MAD's energies favour large dipoles more than r²SCAN's do, so it probably exaggerates differences between layers. The slab's free faces can set its gap. The melt's height is fixed by an assumed volume for each oxide, which the added thickness mostly repeats.", "note": "This is one small glass. Its step scatters from glass to glass by 0.6 to 1.2 V, depending on the layer, so only the mean of many is a prediction. A state's shares are of its weight inside VASP's PAW spheres, and another division would give other shares.", "zero_of_the_shifts": "The blank only adds HfO₂ to HfO₂, which should shift nothing, yet its vacuum step lies 0.26 ± 0.05 V from that of the stack with no layer, for an unknown cause. So the zero of these shifts is unsure by about that much, and those from the blank were mostly more negative than the measured ones.", "threshold_shift_of_all_cells_V": {"mean": -0.324, "standard_error": 0.075, "cells": 127, "mean_from_the_stack_with_no_layer": -0.064}, "r2SCAN": {"vacuum_step_hafnia_less_silica_eV": 0.212, "slab_gap_eV": 3.718, "highest_filled_state_shares": {"Si": 0.0, "O": 0.95, "Hf": 0.0, "Gd": 0.04, "In": 0.01}, "lowest_empty_state_shares": {"Si": 0.02, "O": 0.4, "Hf": 0.06, "Gd": 0.14, "In": 0.37}, "threshold_shift_V": -0.609, "largest_force_left_eV_per_angstrom": 0.077, "dopants": {"Gd": {"effective_coordination_number": 5.57, "oxygen_bond_angstrom": 2.325, "share_of_its_oxygens_on_Si": 0.63, "share_of_its_oxygens_on_Hf": 0.52}, "In": {"effective_coordination_number": 4.56, "oxygen_bond_angstrom": 2.125, "share_of_its_oxygens_on_Si": 0.44, "share_of_its_oxygens_on_Hf": 0.44}}, "Si_O_Si_bridges": 38, "oxygens_on_one_Si": 20, "O_O_bonds": 0}, "structure_from_the_learned_potentials": {"cell_angstrom": [10.5, 10.5, 30.0], "elements": "Si O O Si Si Si Si O O Si Si O Si O O O O O O Si O O Si O O O O Si O Si O Si O O O O O O Si O O O Si O Si O Si Si O Si O Si Si O O Si O O O O O O O Si O Si O O O O O O O O O O Hf O O O O O O Hf Hf O Hf Hf Hf Hf O Hf O O Hf Hf Hf O O O O O O Hf Hf O O O O O O O Hf O O Hf O O O O O Hf O Hf O O O O O O O Hf O Hf O Hf Hf O O O Hf O Hf Hf O Gd O O O O In Gd O Gd O O O Gd Gd O O Gd O In", "tags": "11100111110010101000110110011010100010101011100001110010100110110111010111121121121111111211121121112122112111212211122121112212122112112111221111111111111111111111", "positions_angstrom": [[10.312, 0.173, 13.61], [3.94, 4.396, 10.628], [3.631, 4.953, 13.235], [3.596, 3.694, 6.553], [5.059, 10.08, 8.372], [7.499, 4.746, 11.982], [1.363, 5.48, 15.988], [9.972, 9.863, 12.216], [10.351, 2.584, 17.109], [2.108, 7.262, 11.431], [6.963, 6.134, 8.14], [6.933, 4.547, 8.43], [10.394, 9.273, 10.764], [4.485, 0.013, 5.162], [3.766, 6.978, 11.667], [4.47, 0.942, 7.676], [3.271, 10.366, 12.171], [0.477, 1.61, 7.819], [4.698, 9.013, 7.225], [1.615, 8.083, 7.011], [8.628, 6.058, 15.375], [10.084, 5.634, 9.303], [4.222, 6.594, 6.505], [0.556, 4.166, 11.553], [7.754, 3.604, 10.799], [10.227, 4.294, 7.162], [6.672, 10.283, 8.539], [6.702, 8.654, 13.439], [5.956, 5.283, 11.952], [5.058, 1.201, 6.159], [6.632, 2.25, 14.903], [3.952, 9.093, 5.761], [10.177, 10.456, 9.685], [4.401, 7.62, 5.225], [2.312, 8.982, 5.802], [0.42, 6.954, 6.939], [1.807, 6.102, 10.369], [8.428, 6.353, 7.437], [4.175, 3.148, 9.597], [5.656, 6.439, 7.248], [1.542, 7.111, 12.948], [4.059, 3.789, 8.1], [4.156, 0.601, 11.044], [3.377, 1.873, 10.246], [7.146, 3.238, 9.307], [4.502, 2.638, 5.708], [7.608, 0.792, 7.64], [0.862, 3.185, 7.637], [8.03, 2.126, 8.511], [7.884, 7.421, 10.858], [1.386, 8.602, 10.8], [0.787, 4.867, 10.133], [9.959, 5.845, 7.678], [2.048, 3.235, 6.536], [9.271, 8.134, 10.455], [10.395, 0.1, 8.073], [7.01, 6.959, 9.567], [1.39, 3.783, 9.063], [3.802, 5.15, 5.904], [4.434, 9.964, 9.849], [5.471, 1.242, 11.707], [8.996, 0.065, 7.211], [7.885, 3.926, 13.299], [4.335, 5.395, 11.831], [0.916, 9.347, 7.812], [1.209, 1.678, 17.107], [5.707, 2.628, 9.575], [7.029, 8.367, 11.858], [6.688, 1.162, 6.324], [2.995, 5.214, 15.919], [2.917, 7.122, 7.42], [8.375, 6.122, 11.79], [4.046, 0.244, 20.864], [0.945, 5.294, 17.531], [9.375, 10.172, 16.816], [6.753, 0.283, 24.838], [6.867, 7.104, 15.931], [0.226, 9.372, 14.578], [8.682, 6.059, 23.198], [4.415, 0.366, 18.292], [0.604, 4.59, 14.857], [9.947, 4.019, 22.456], [6.378, 1.948, 19.99], [9.198, 0.818, 18.5], [4.313, 9.091, 17.172], [4.937, 8.505, 19.054], [3.037, 1.458, 19.368], [5.197, 6.892, 20.276], [0.173, 2.355, 21.462], [5.28, 5.859, 23.707], [9.091, 7.57, 21.004], [5.564, 2.326, 21.895], [6.272, 6.116, 21.894], [3.593, 9.45, 23.666], [5.837, 10.19, 19.93], [10.348, 6.006, 21.873], [7.619, 7.637, 22.492], [3.997, 2.875, 20.46], [9.507, 2.447, 19.781], [5.622, 7.577, 14.042], [6.665, 4.86, 24.681], [1.348, 3.607, 20.219], [0.385, 7.56, 22.962], [5.513, 9.902, 23.647], [1.437, 7.135, 19.02], [9.564, 9.995, 20.024], [7.426, 2.726, 22.748], [6.711, 8.394, 20.708], [10.317, 8.05, 18.071], [1.238, 8.08, 20.653], [2.005, 2.522, 22.582], [3.893, 7.38, 21.602], [2.757, 0.594, 22.41], [6.078, 7.93, 23.818], [4.724, 7.064, 16.637], [8.546, 8.306, 19.106], [3.317, 6.105, 19.112], [6.398, 0.315, 22.03], [4.638, 4.146, 22.684], [8.002, 8.306, 14.419], [3.526, 6.591, 24.21], [2.81, 4.061, 21.668], [6.175, 5.046, 15.85], [0.763, 9.308, 16.637], [8.561, 9.316, 23.109], [9.905, 0.851, 22.553], [2.41, 2.517, 17.748], [8.917, 2.446, 24.787], [1.582, 0.698, 15.891], [1.853, 5.685, 22.175], [4.473, 1.337, 23.234], [10.273, 4.101, 18.719], [8.398, 4.32, 18.017], [8.195, 0.975, 23.668], [5.797, 5.2, 19.084], [10.263, 9.292, 21.821], [8.319, 4.102, 23.883], [10.412, 5.779, 19.818], [1.586, 0.944, 20.69], [7.665, 1.87, 17.427], [2.476, 7.718, 22.965], [1.471, 9.649, 22.714], [6.68, 3.284, 18.515], [4.381, 5.329, 17.588], [1.141, 7.081, 15.623], [7.474, 0.241, 15.762], [8.964, 0.935, 14.081], [7.478, 10.071, 18.734], [2.34, 8.542, 17.761], [7.517, 7.282, 17.8], [4.921, 3.378, 15.21], [9.987, 7.208, 14.063], [6.459, 10.213, 13.712], [3.46, 7.111, 14.406], [3.301, 9.197, 15.283], [4.999, 3.348, 17.393], [6.131, 9.159, 16.333], [8.284, 3.972, 15.567], [1.701, 3.476, 13.244], [0.996, 1.265, 13.368], [3.406, 2.401, 14.307], [7.152, 1.661, 12.832], [0.86, 0.468, 18.194], [2.893, 0.396, 14.107]]}, "structure_after_r2SCAN": {"cell_angstrom": [10.5, 10.5, 30.0], "elements": "Si O O Si Si Si Si O O Si Si O Si O O O O O O Si O O Si O O O O Si O Si O Si O O O O O O Si O O O Si O Si O Si Si O Si O Si Si O O Si O O O O O O O Si O Si O O O O O O O O O O Hf O O O O O O Hf Hf O Hf Hf Hf Hf O Hf O O Hf Hf Hf O O O O O O Hf Hf O O O O O O O Hf O O Hf O O O O O Hf O Hf O O O O O O O Hf O Hf O Hf Hf O O O Hf O Hf Hf O Gd O O O O In Gd O Gd O O O Gd Gd O O Gd O In", "tags": "11100111110010101000110110011010100010101011100001110010100110110111010111121121121111111211121121112122112111212211122121112212122112112111221111111111111111111111", "positions_angstrom": [[10.176, 0.071, 13.536], [3.931, 4.349, 10.63], [3.765, 4.837, 13.252], [3.596, 3.694, 6.553], [5.059, 10.08, 8.372], [7.534, 4.745, 11.932], [1.131, 5.422, 15.874], [9.892, 9.703, 12.163], [10.146, 2.558, 16.912], [2.074, 7.196, 11.366], [6.963, 6.134, 8.14], [6.933, 4.547, 8.43], [10.374, 9.216, 10.7], [4.485, 0.013, 5.162], [3.719, 6.892, 11.672], [4.47, 0.942, 7.676], [3.092, 10.34, 12.069], [0.477, 1.61, 7.819], [4.698, 9.013, 7.225], [1.615, 8.083, 7.011], [8.427, 6.018, 15.271], [10.058, 5.635, 9.297], [4.222, 6.594, 6.505], [0.473, 4.193, 11.516], [7.783, 3.606, 10.752], [10.227, 4.294, 7.162], [6.672, 10.283, 8.539], [6.575, 8.626, 13.352], [5.995, 5.277, 11.855], [5.058, 1.201, 6.159], [6.534, 2.256, 14.737], [3.952, 9.093, 5.761], [10.183, 10.461, 9.683], [4.401, 7.62, 5.225], [2.312, 8.982, 5.802], [0.42, 6.954, 6.939], [1.834, 6.064, 10.264], [8.428, 6.353, 7.437], [4.16, 3.12, 9.583], [5.656, 6.439, 7.248], [1.446, 6.995, 12.845], [4.059, 3.789, 8.1], [4.024, 0.589, 10.998], [3.304, 1.846, 10.132], [7.137, 3.235, 9.291], [4.502, 2.638, 5.708], [7.608, 0.792, 7.64], [0.862, 3.185, 7.637], [8.03, 2.126, 8.511], [7.878, 7.426, 10.801], [1.356, 8.534, 10.721], [0.766, 4.865, 10.105], [9.959, 5.845, 7.678], [2.048, 3.235, 6.536], [9.235, 8.123, 10.293], [10.395, 0.1, 8.073], [6.969, 6.956, 9.548], [1.39, 3.783, 9.063], [3.802, 5.15, 5.904], [4.412, 9.952, 9.835], [5.268, 1.303, 11.712], [8.996, 0.065, 7.211], [7.911, 3.915, 13.233], [4.369, 5.342, 11.822], [0.916, 9.347, 7.812], [0.999, 1.64, 16.954], [5.705, 2.612, 9.574], [7.024, 8.365, 11.792], [6.688, 1.162, 6.324], [2.748, 5.12, 15.783], [2.917, 7.122, 7.42], [8.396, 6.142, 11.749], [3.808, 0.113, 20.676], [0.69, 5.212, 17.403], [9.19, 10.11, 16.712], [6.507, 0.137, 24.65], [6.676, 7.03, 15.82], [0.091, 9.291, 14.507], [8.437, 5.914, 23.01], [4.188, 0.258, 18.121], [0.338, 4.533, 14.755], [9.701, 3.873, 22.268], [6.137, 1.846, 19.833], [8.954, 0.713, 18.395], [4.105, 8.982, 17.059], [4.713, 8.396, 18.916], [2.762, 1.287, 19.189], [4.961, 6.759, 20.097], [-0.062, 2.215, 21.314], [5.035, 5.714, 23.519], [8.861, 7.434, 20.845], [5.307, 2.195, 21.72], [6.028, 5.979, 21.707], [3.348, 9.305, 23.478], [5.612, 10.063, 19.78], [10.107, 5.859, 21.714], [7.374, 7.492, 22.304], [3.715, 2.705, 20.296], [9.294, 2.321, 19.631], [5.51, 7.511, 13.898], [6.419, 4.715, 24.493], [1.092, 3.479, 20.067], [0.139, 7.415, 22.774], [5.267, 9.756, 23.459], [1.221, 7.028, 18.859], [9.343, 9.862, 19.866], [7.181, 2.58, 22.56], [6.483, 8.258, 20.536], [10.103, 7.959, 17.939], [1.019, 7.953, 20.487], [1.759, 2.377, 22.394], [3.659, 7.236, 21.421], [2.511, 0.449, 22.222], [5.833, 7.784, 23.63], [4.494, 6.971, 16.488], [8.327, 8.192, 18.98], [3.099, 5.998, 18.907], [6.153, 0.169, 21.842], [4.393, 4.001, 22.496], [7.843, 8.317, 14.377], [3.281, 6.445, 24.022], [2.567, 3.916, 21.492], [5.981, 5.029, 15.754], [0.548, 9.236, 16.552], [8.316, 9.171, 22.921], [9.66, 0.705, 22.365], [2.199, 2.472, 17.623], [8.672, 2.301, 24.599], [1.392, 0.622, 15.772], [1.608, 5.54, 21.987], [4.228, 1.191, 23.046], [10.069, 3.996, 18.604], [8.183, 4.215, 17.945], [7.949, 0.83, 23.48], [5.546, 5.065, 18.928], [10.024, 9.15, 21.666], [8.073, 3.956, 23.695], [10.21, 5.667, 19.673], [1.342, 0.805, 20.54], [7.467, 1.782, 17.315], [2.231, 7.572, 22.777], [1.226, 9.504, 22.526], [6.442, 3.181, 18.362], [4.184, 5.196, 17.396], [0.933, 7.015, 15.512], [7.258, 0.163, 15.658], [8.819, 0.817, 13.975], [7.256, 9.964, 18.594], [2.124, 8.464, 17.63], [7.289, 7.178, 17.692], [4.808, 3.41, 14.929], [9.795, 7.134, 13.924], [6.264, 10.179, 13.579], [3.328, 7.041, 14.34], [3.152, 9.133, 15.178], [4.832, 3.248, 17.166], [5.915, 9.05, 16.215], [8.241, 3.87, 15.523], [1.526, 3.373, 13.231], [0.829, 1.186, 13.256], [3.248, 2.321, 14.234], [7.083, 1.637, 12.701], [0.667, 0.449, 18.074], [2.762, 0.326, 14.035]]}, "run_times": ["melt and quench of 2 cells with the learned potential PET-MAD, 64 runs (164 atoms): 2,525 to 8,018 s each on 4 vCPUs (AMD EPYC, Intel Xeon).", "r²SCAN relaxation in VASP, 128 runs (164 atoms): 1,011 to 12,956 s each on 16 vCPUs (AMD EPYC, Intel Xeon).", "HSE06 single point in VASP, 4 runs (164 atoms): 1,352 to 2,880 s each on 16 vCPUs (AMD EPYC)."]}